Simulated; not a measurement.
{"formula": "Au5Bi6", "space_group": "C2/m", "property": "Mössbauer parameters", "of": {"nucleus": "197Au"}, "method": {"name": "r²SCAN+rVV10", "program": "dft", "known_error": "Those of linear gold(I) were 11 to 38% too small, and those of square-planar gold(III) up to 1.9 mm/s off, most of all where the measured one is near zero."}, "notes": ["Spin–orbit coupling is left out, which can move the gradients at and beside Au and Bi. In our tests it moved some heavy elements' by next to nothing, and Bi's in Bi₂Se₃ by over half.", "The line was fitted to shifts from −1.47 to +2.45 mm/s, so one outside that range may be further off."], "structure": {"cell": {"a": 6.572, "b": 10.587, "c": 8.27, "beta": 106.09}, "sites": [["Au", "2a", 0, 0, 0], ["Au", "4g", 0, 0.2751, 0], ["Au", "4h", 0, 0.1315, 0.5], ["Bi", "4i", 0.2942, 0, 0.8008], ["Bi", "8j", 0.2131, 0.3416, 0.7114]], "relaxed_in": "r²SCAN+rVV10", "starting_structure": "a calculated one from the Alexandria database"}, "values": {"sites": {"Au1": {"isomer_shift_mm_per_s": null, "quadrupole_splitting_mm_per_s": 1.17, "Vzz_1e21_V_per_m2": 11.0, "asymmetry": 0.17, "Vzz_axis": "at 74° to its shortest bond (to Bi)"}, "Au2": {"isomer_shift_mm_per_s": null, "quadrupole_splitting_mm_per_s": 1.4, "Vzz_1e21_V_per_m2": 12.9, "asymmetry": 0.4, "Vzz_axis": "at 84° to its shortest bond (to Bi)"}, "Au3": {"isomer_shift_mm_per_s": null, "quadrupole_splitting_mm_per_s": 0.83, "Vzz_1e21_V_per_m2": 7.5, "asymmetry": 0.53, "Vzz_axis": "at 90° to its shortest bond (to Au)"}}}, "ground_state": {"method": "r²SCAN+rVV10", "program": "dft", "energy_above_hull_meV_per_atom": 50, "magnetic_order": "none"}, "notes_on_the_results": {"notes": ["The parameters are for atoms at rest. Velocities are for the γ ray of 77.3 keV. The splitting has the sign of eQVzz, for the ground level's tabulated quadrupole moment Q of +547 mb (Stone, IAEA, INDC(NDS)-0833, 2021). A site's number counts its element's sites in the structure's order.", "At Au1 the isomer shift comes out as +2.49 mm/s.", "At Au2 the isomer shift comes out as +2.30 mm/s.", "At Au3 the isomer shift comes out as +3.16 mm/s.", "By Löwdin's projections in the DFT code, Au1's d orbitals hold 9.68 electrons, and dxy + dx²−y² − (dxz + dyz)/2 − dz² is −0.02, with z along the axis of Vzz; Au2's d orbitals hold 9.69 electrons, and dxy + dx²−y² − (dxz + dyz)/2 − dz² is −0.08, with z along the axis of Vzz; Au3's d orbitals hold 9.66 electrons, and dxy + dx²−y² − (dxz + dyz)/2 − dz² is −0.02, with z along the axis of Vzz. These counts move charge from anions to cations, so they compare only between sites with like neighbours, and to about 0.03 electron. A positive imbalance makes Vzz more positive, but uneven p orbitals, which aren't counted, often outweigh it.", "The isomer shift is against a source in Pt, from the density at the nucleus by a straight line that is fitted to the measured shifts of 12 sites. It misses those by nearly a fifth of their range, so the shift isn't given as a value."]}, "run_times": {"this_property": ["r²SCAN+rVV10 single point with electric field gradients (11 atoms, 700 k-points): 92 s on 16 vCPUs (Intel Xeon).", "r²SCAN+rVV10 single point with electric field gradients on a coarser k-mesh as a check (11 atoms, 360 k-points): 1.7 min on 4 vCPUs (Intel Xeon).", "r²SCAN+rVV10 single point (11 atoms, 360 k-points): 20 s on 16 vCPUs (AMD EPYC).", "Together these used 37 vCPU-minutes."]}}